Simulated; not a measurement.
{"formula": "La2CF", "space_group": "R-3m", "property": "relaxed structure and formation energy", "method": {"name": "r²SCAN", "program": "dft", "known_error": "On compounds other than oxides and halides in our tests, it missed measured formation enthalpies by 0.06 eV per atom and volumes by 1.6% on average. Its competing phases and elements may have used one too. Put on one zero, their energies agreed within 0.13 meV per atom in nine of ten, but about one magnetic run in fifty ended in another state."}, "notes": ["A learned potential took the relaxation's first steps, and DFT finished it. No distortion of lower symmetry was looked for, except any that an order of spins or orbitals brings, so the crystal may be unstable against one.", "The hull is built from a list of measured and predicted phases of these elements, in the same method. Most of those were relaxed by a learned potential and then loosely by DFT, which in a few left the potential's cell as it was.", "The states at the Fermi level are averaged over about 0.1 eV.", "The formation energy is relative to double hcp La, graphite and F₂ molecules.", "Our list of phases has no other structure of this formula, so none was compared."], "values": {"formation_energy_eV_per_atom": -1.673, "energy_above_hull_meV_per_atom": 4, "cohesive_energy_eV_per_atom": 5.76, "band_gap_eV": 0.0, "states_at_fermi_level_per_eV_per_atom": 0.37, "unenhanced_sommerfeld_coefficient_mJ_per_K2_per_mol_of_atoms": 0.87, "density_g_per_cm3": 6.54, "volume_Å3_per_atom": 19.6, "magnetic_order": "none", "dimensions_of_bonding": 3, "is_polar": false, "nearest_neighbours_Å": {"La–C": 2.62, "La–F": 2.77}, "neighbours": {"La": "3 C at 2.62 Å and 3 F at 2.77 Å [LaC₃F₃ octahedron, angles 87 to 93°]", "C": "6 La at 2.62 Å", "F": "6 La at 2.77 Å"}, "shortest_distances_of_other_pairs_Å": {"La–La": 3.61}, "lowest_mixture_of_other_formulas": [{"formula": "La2C", "space_group": "R-3m", "share_of_atoms": 0.485, "formation_energy_eV_per_atom": -0.223, "structure_is_by_analogy": true}, {"formula": "La3CF5", "space_group": "C2/c", "share_of_atoms": 0.397, "formation_energy_eV_per_atom": -3.433, "structure_is_by_analogy": true}, {"formula": "La3C3F2", "space_group": "Cmcm", "share_of_atoms": 0.118, "formation_energy_eV_per_atom": -1.747, "structure_is_from": "our own calculations"}], "energy_above_that_mixture_meV_per_atom": 4}, "structure": {"cell": {"a": 3.806, "c": 18.754}, "sites": [["La", "6c", 0, 0, 0.2568], ["C", "3a", 0, 0, 0], ["F", "3b", 0, 0, 0.5]], "relaxed_in": "r²SCAN", "before_relaxation": {"source": "a calculated one, made by putting other elements into a structure from the Materials Project or the Crystallography Open Database and relaxing it with the learned potential PET-OMat", "space_group": "R-3m", "cell": {"a": 3.796, "c": 19.09}, "sites": [["La", "6c", 0, 0, 0.2582], ["C", "3a", 0, 0, 0], ["F", "3b", 0, 0, 0.5]]}}, "notes_on_the_results": {"notes": ["Through its 3 C and 3 F, La shares edges with 12 La, and corners with 6 La (La–C/F–La 180°).", "The relaxed crystal is itself among the listed phases, one built by analogy.", "No lower state came from starting with parallel spins. The first, coarse run had moments, which died in the relaxation."]}, "run_times": {"relaxation_and_ground_state": ["The learned potential PET-MAD, first guess at the structure, which DFT may not use (4 atoms): 9 s on 4 vCPUs (Intel Xeon).", "r²SCAN single point, 4 runs (4 atoms): from 6 s (108 k-points, spin-polarised) to 8 s (500 k-points, spin-polarised, light settings) on 4 vCPUs (AMD EPYC), summing to 28 s.", "r²SCAN relaxation (4 atoms, 500 k-points, spin-polarised, 5 steps): 13 s on 4 vCPUs (AMD EPYC).", "r²SCAN relaxation (4 atoms, 2,916 k-points, 5 steps): 10 s on 16 vCPUs (AMD EPYC).", "r²SCAN single point with band energies (4 atoms, 500 k-points, bands at 300 k-points): 12 s on 4 vCPUs (AMD EPYC).", "Together these used 6.8 vCPU-minutes."]}}